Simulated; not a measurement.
{"material": "amorphous SiO₂/largely crystalline HfO₂ with an oxide layer of Ba, at 3.6×10¹⁴ cations/cm²", "family": "thinner and thicker dipole layers between amorphous silica and largely crystalline hafnia", "design": {"dopant": "Ba", "codopant": null, "share": 50, "cations": 4}, "added_cations_1e14_per_cm2": {"Ba": 3.63}, "method": "Learned potentials made this structure. NEP89 quenched the two films, and PET-MAD relaxed them, and then, with every mass set to 25 u, melted the middle of the stack at 5000 K, held it at 3200 K for 4.5 ps, cooled it to 1400 K in 9 ps and then to 100 K, and relaxed it. r²SCAN at 500 eV (PAW, Γ point, dipole correction) then relaxed it for up to 12 steps, towards 0.12 eV/Å. Atoms tagged 0 stayed where the potentials put them, and those tagged 2 moved as one body. The undoped stacks' and crystalline oxides' values were calculated beforehand in the DFT code, with the same PAW files. A threshold shift is the vacuum step of a blank, which is the same stack with a layer of HfO₂, less this stack's. The blank's layer has as many cations as this one. What HSE06 adds to the blank is taken from a blank with eight. No cell was tested for whether bonds still join the silica to the hafnia.", "check_against_measurements": "At this dose the method failed its check. With La, Al and Y, mean shifts from the blank were 0.165 V off, where predicting no shift gives 0.166, though the three came out in the measured order. From the stack with no layer, which wasn't the check's zero, they were 0.05 V off. The measured values were interpolated or scaled from other doses, and the other elements and quantities are unchecked at this one. No measured shift was compared for Ba.", "limits": "There is no silicon channel, gate metal or fixed charge, and the layer was put at the interface by hand. The potentials have no explicit long-range electrostatics. PET-MAD's energies favour large dipoles more than r²SCAN's do, so it probably exaggerates differences between layers. The slab's free faces can set its gap. The melt's height is fixed by an assumed volume for each oxide, which the added thickness mostly repeats.", "note": "This is one small glass. Its step scatters from glass to glass by 0.6 to 1.2 V, depending on the layer, so only the mean of many is a prediction. A state's shares are as the DFT code divides it among the atoms, and another division would give other shares.", "zero_of_the_shifts": "The blank only adds HfO₂ to HfO₂, which should shift nothing, yet its vacuum step lies 0.21 ± 0.05 V from that of the stack with no layer, for an unknown cause. So the zero of these shifts is unsure by about that much, and those from the blank were mostly more negative than the measured ones.", "threshold_shift_of_all_cells_V": {"mean": -0.871, "standard_error": 0.087, "cells": 127, "mean_from_the_stack_with_no_layer": -0.658}, "r2SCAN": {"vacuum_step_hafnia_less_silica_eV": 0.105, "slab_gap_eV": 3.846, "highest_filled_state_shares": {"Si": 0.0, "O": 0.95, "Hf": 0.05, "Ba": 0.0}, "lowest_empty_state_shares": {"Si": 0.26, "O": 0.66, "Hf": 0.04, "Ba": 0.04}, "threshold_shift_V": -1.707, "largest_force_left_eV_per_angstrom": 0.44, "dopants": {"Ba": {"effective_coordination_number": 5.65, "oxygen_bond_angstrom": 2.703, "share_of_its_oxygens_on_Si": 0.67, "share_of_its_oxygens_on_Hf": 0.48}}, "Si_O_Si_bridges": 44, "oxygens_on_one_Si": 8, "O_O_bonds": 0}, "structure_from_the_learned_potentials": {"cell_angstrom": [10.5, 10.5, 28.0], "elements": "Si Si O O Si O O Si O Si Si Si O O O O Si Si O O O O Si O O O O O Si O Si O O O O O Si O Si O Si O O O O O O O O O Si O Si Si Si Si O Si O O O O O Si Si O O O O O O Si O O O O O O Hf O O O O O Hf O O Hf O Hf O O Hf O O O Hf Hf O Hf Hf O O Hf O O O O Hf Hf O Hf Hf Hf O O O O Hf O O O O O O O Hf O Hf Hf O O Hf O O O O Hf Hf Hf O Hf O O Ba Ba O O Ba O O Ba", "tags": "10011110111001011101001010100101101010011100011111101000111000010011101011221221211222222111112112122221121222212121111222111111212221212121112211111111", "positions_angstrom": [[5.57, 6.121, 15.428], [10.06, 7.42, 6.229], [2.42, 7.739, 7.367], [3.725, 8.065, 9.671], [1.078, 9.981, 13.985], [0.672, 3.303, 9.514], [6.269, 5.55, 10.052], [6.4, 3.985, 6.775], [5.912, 0.999, 10.718], [2.732, 1.382, 12.034], [8.358, 2.278, 11.266], [7.18, 6.887, 5.923], [9.618, 8.591, 7.281], [4.287, 1.645, 12.493], [2.889, 2.609, 8.292], [0.762, 9.535, 9.958], [0.664, 3.435, 11.121], [7.593, 4.768, 9.511], [6.654, 5.325, 5.833], [0.538, 5.02, 11.431], [2.307, 5.9, 5.572], [6.117, 7.909, 5.192], [5.018, 4.986, 10.919], [0.992, 3.598, 6.766], [4.052, 4.153, 9.939], [8.722, 7.001, 5.363], [10.106, 7.503, 11.131], [6.251, 1.048, 8.339], [8.091, 9.01, 7.646], [4.313, 6.32, 14.503], [3.432, 8.661, 8.218], [2.424, 0.87, 10.518], [7.288, 2.063, 12.526], [0.709, 1.144, 8.213], [7.691, 3.413, 10.373], [4.889, 4.062, 7.345], [9.64, 5.968, 11.331], [2.571, 5.163, 8.046], [4.986, 8.916, 5.817], [2.1, 7.915, 11.678], [1.645, 0.189, 9.229], [0.169, 9.568, 12.633], [0.806, 8.001, 5.325], [0.138, 6.085, 6.99], [6.625, 2.439, 6.194], [0.534, 0.57, 15.053], [8.426, 0.996, 10.293], [8.884, 5.721, 12.693], [9.843, 2.666, 11.792], [8.907, 5.608, 9.902], [3.725, 7.815, 11.271], [2.778, 10.134, 8.21], [0.677, 8.674, 11.347], [1.266, 2.675, 8.1], [3.678, 4.028, 8.412], [6.469, 0.862, 6.715], [4.129, 6.196, 11.525], [5.715, 2.144, 11.881], [5.487, 3.777, 11.902], [7.447, 4.266, 7.975], [7.717, 10.283, 6.658], [4.834, 8.659, 7.423], [3.55, 8.438, 5.131], [7.027, 0.448, 9.628], [1.484, 5.181, 6.82], [7.299, 7.582, 7.408], [1.904, 2.833, 12.019], [7.582, 9.479, 9.142], [1.568, 8.575, 14.624], [5.354, 0.035, 5.79], [4.58, 8.759, 12.164], [2.321, 7.546, 5.753], [5.169, 6.077, 17.062], [7.767, 0.891, 19.213], [3.619, 4.363, 22.818], [6.064, 7.857, 22.866], [5.28, 9.727, 17.111], [6.384, 6.105, 21.054], [7.501, 0.857, 21.334], [2.435, 6.12, 17.195], [3.663, 6.102, 20.858], [2.303, 0.33, 13.186], [2.502, 7.864, 19.184], [8.918, 9.605, 20.857], [7.502, 4.356, 21.34], [8.872, 7.857, 22.815], [3.618, 0.858, 22.809], [2.253, 7.854, 21.336], [6.059, 0.852, 22.859], [1.196, 4.335, 17.201], [7.722, 6.167, 17.363], [10.281, 4.394, 18.72], [9.177, 9.6, 18.753], [7.773, 4.285, 19.157], [8.866, 0.859, 22.81], [2.555, 9.599, 17.163], [1.223, 7.898, 17.57], [10.166, 6.105, 22.443], [7.758, 9.643, 17.271], [2.253, 4.356, 21.34], [4.918, 9.603, 22.438], [6.383, 2.607, 21.052], [1.138, 9.606, 21.056], [6.512, 4.27, 17.472], [2.472, 0.841, 19.11], [6.063, 4.352, 22.869], [0.026, 9.529, 17.207], [8.912, 2.61, 20.858], [4.915, 6.104, 22.445], [2.249, 0.857, 21.338], [3.662, 2.613, 20.859], [9.182, 6.147, 18.736], [7.504, 7.855, 21.339], [3.821, 2.631, 18.691], [1.134, 6.104, 21.049], [10.293, 0.854, 18.926], [2.466, 2.612, 17.173], [7.779, 7.913, 19.21], [9.175, 2.618, 18.701], [8.87, 4.363, 22.816], [3.666, 9.603, 20.853], [1.132, 2.606, 21.048], [10.327, 7.866, 19.09], [5.027, 4.374, 18.885], [2.521, 4.36, 19.16], [10.404, 6.404, 17.047], [1.164, 0.811, 17.375], [6.413, 7.561, 15.454], [10.165, 9.604, 22.445], [3.805, 6.057, 18.709], [0.814, 7.853, 22.865], [0.809, 0.857, 22.867], [4.915, 2.605, 22.444], [10.467, 2.498, 17.073], [0.813, 4.353, 22.866], [5.312, 2.535, 17.192], [3.622, 7.856, 22.808], [3.862, 9.637, 18.71], [10.164, 2.606, 22.442], [6.516, 7.961, 17.558], [5.012, 0.857, 19.068], [6.45, 0.873, 17.676], [6.389, 9.604, 21.046], [8.912, 6.107, 20.857], [8.904, 6.823, 14.94], [2.073, 5.861, 13.714], [4.992, 7.856, 18.877], [0.688, 4.456, 15.297], [4.245, 9.117, 14.587], [6.54, 4.814, 15.39], [7.809, 2.554, 17.148], [9.461, 2.682, 14.742]]}, "structure_after_r2SCAN": {"cell_angstrom": [10.5, 10.5, 28.0], "elements": "Si Si O O Si O O Si O Si Si Si O O O O Si Si O O O O Si O O O O O Si O Si O O O O O Si O Si O Si O O O O O O O O O Si O Si Si Si Si O Si O O O O O Si Si O O O O O O Si O O O O O O Hf O O O O O Hf O O Hf O Hf O O Hf O O O Hf Hf O Hf Hf O O Hf O O O O Hf Hf O Hf Hf Hf O O O O Hf O O O O O O O Hf O Hf Hf O O Hf O O O O Hf Hf Hf O Hf O O Ba Ba O O Ba O O Ba", "tags": "10011110111001011101001010100101101010011100011111101000111000010011101011221221211222222111112112122221121222212121111222111111212221212121112211111111", "positions_angstrom": [[5.612, 6.83, 15.067], [10.06, 7.42, 6.229], [2.42, 7.739, 7.367], [3.646, 8.006, 9.645], [0.876, 10.375, 13.925], [0.655, 3.346, 9.472], [6.323, 5.596, 10.005], [6.4, 3.985, 6.775], [5.911, 1.045, 10.696], [2.731, 1.477, 11.959], [8.377, 2.3, 11.235], [7.18, 6.887, 5.923], [9.618, 8.591, 7.281], [4.283, 1.728, 12.446], [2.889, 2.609, 8.292], [0.812, 9.515, 9.975], [0.653, 3.488, 11.074], [7.646, 4.814, 9.485], [6.654, 5.325, 5.833], [0.528, 5.063, 11.408], [2.307, 5.9, 5.572], [6.117, 7.909, 5.192], [5.07, 5.068, 10.876], [0.992, 3.598, 6.766], [4.08, 4.22, 9.923], [8.722, 7.001, 5.363], [10.122, 7.537, 11.252], [6.251, 1.048, 8.339], [8.091, 9.01, 7.646], [4.335, 6.976, 14.163], [3.432, 8.661, 8.218], [2.424, 0.933, 10.466], [7.288, 2.118, 12.482], [0.709, 1.144, 8.213], [7.757, 3.456, 10.34], [4.889, 4.062, 7.345], [9.631, 5.994, 11.295], [2.571, 5.163, 8.046], [4.986, 8.916, 5.817], [2.138, 7.974, 11.776], [1.646, 0.186, 9.225], [0.133, 9.694, 12.576], [0.806, 8.001, 5.325], [0.138, 6.085, 6.99], [6.625, 2.439, 6.194], [0.316, 1.181, 14.663], [8.421, 1.007, 10.275], [8.742, 5.662, 12.548], [9.872, 2.675, 11.733], [8.964, 5.679, 9.814], [3.746, 7.9, 11.264], [2.778, 10.134, 8.21], [0.709, 8.715, 11.404], [1.266, 2.675, 8.1], [3.678, 4.028, 8.412], [6.469, 0.862, 6.715], [4.226, 6.294, 11.488], [5.726, 2.207, 11.838], [5.514, 3.842, 11.862], [7.447, 4.266, 7.975], [7.717, 10.283, 6.658], [4.834, 8.659, 7.423], [3.55, 8.438, 5.131], [7.022, 0.449, 9.63], [1.484, 5.181, 6.82], [7.299, 7.582, 7.408], [1.947, 2.94, 11.918], [7.574, 9.48, 9.137], [1.227, 9.067, 14.814], [5.354, 0.035, 5.79], [4.597, 9.008, 11.945], [2.321, 7.546, 5.753], [5.148, 6.836, 16.684], [7.64, 1.666, 18.843], [3.479, 5.144, 22.443], [5.925, 8.638, 22.491], [5.208, 10.458, 16.729], [6.244, 6.887, 20.679], [7.361, 1.639, 20.959], [2.394, 6.866, 16.781], [3.524, 6.883, 20.483], [2.236, 0.482, 13.116], [2.394, 8.652, 18.759], [8.778, 10.386, 20.482], [7.362, 5.138, 20.965], [8.732, 8.639, 22.44], [3.478, 1.639, 22.434], [2.113, 8.636, 20.961], [5.92, 1.634, 22.484], [1.042, 5.138, 16.911], [7.696, 6.924, 16.983], [10.148, 5.15, 18.426], [9.079, 10.38, 18.4], [7.635, 5.05, 18.797], [8.726, 1.641, 22.435], [2.498, 10.434, 16.775], [1.128, 8.686, 17.092], [10.026, 6.886, 22.068], [7.685, 10.42, 16.896], [2.113, 5.138, 20.965], [4.778, 10.384, 22.062], [6.243, 3.389, 20.677], [0.998, 10.387, 20.681], [6.41, 5.016, 17.136], [2.358, 1.644, 18.746], [5.923, 5.134, 22.494], [-0.045, 10.366, 16.916], [8.772, 3.392, 20.483], [4.775, 6.885, 22.07], [2.11, 1.638, 20.963], [3.523, 3.394, 20.484], [9.092, 6.932, 18.402], [7.364, 8.636, 20.964], [3.702, 3.407, 18.303], [0.994, 6.886, 20.674], [10.182, 1.648, 18.629], [2.381, 3.412, 16.756], [7.665, 8.682, 18.839], [9.053, 3.377, 18.364], [8.73, 5.144, 22.44], [3.526, 10.384, 20.478], [0.993, 3.387, 20.673], [10.213, 8.65, 18.675], [4.894, 5.146, 18.508], [2.38, 5.137, 18.77], [10.365, 7.098, 16.757], [1.07, 1.604, 17.087], [6.456, 8.256, 15.052], [10.025, 10.386, 22.07], [3.704, 6.845, 18.319], [0.675, 8.634, 22.49], [0.669, 1.638, 22.492], [4.775, 3.387, 22.07], [10.374, 3.272, 16.757], [0.673, 5.134, 22.491], [5.201, 3.304, 16.813], [3.482, 8.637, 22.433], [3.769, 10.388, 18.334], [10.024, 3.387, 22.068], [6.472, 8.715, 17.17], [4.891, 1.621, 18.672], [6.336, 1.628, 17.298], [6.249, 10.385, 20.671], [8.772, 6.889, 20.482], [9.02, 7.269, 14.572], [2.474, 5.476, 13.562], [4.903, 8.612, 18.468], [0.456, 5.223, 14.976], [4.123, 9.593, 14.381], [6.534, 5.493, 15.044], [7.702, 3.305, 16.787], [9.204, 3.384, 14.489]]}, "run_times": ["melt and quench of 2 cells with the learned potential PET-MAD, 64 runs (152 atoms): 2,449 to 5,325 s each on 4 vCPUs (AMD EPYC, Intel Xeon).", "r²SCAN relaxation, 127 runs (152 atoms): 85 to 1,193 s each on 16 vCPUs (AMD EPYC, Intel Xeon).", "HSE06 single point, 4 runs (152 atoms): 328 to 542 s each on 16 vCPUs (AMD EPYC)."]}